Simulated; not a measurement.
{"formula": "YScZn4", "space_group": "P6/mmm", "property": "orbital make-up of the electronic states", "method": {"name": "r²SCAN, with Löwdin's projections of the states", "program": "our DFT code", "known_error": "In our tests on 61 crystals, our DFT code and VASP agreed within 0.05 eV on a centre and 1 point on a share nine times in ten, but another choice of orbitals often changes a share by 10 to 60% of itself, and typically moves a centre by 0.1 eV, or by 0.3 for an early metal's d and 0.7 for a metal's p."}, "notes": ["Our DFT code projects the states on free atoms' orbitals, made orthogonal by Löwdin's method, and our own script averages over energy, so counts and shares are approximate.", "A shell's centre is the mean energy of the middle 80% of its filled states, over all its element's atoms, and its marks are the means around their 10% and 90% points. Its count includes its share of the bonds, so a formally empty shell has one too.", "In our tests against measurement (in arXiv:1505.05245 and arXiv:2007.11150), r²SCAN put the d states of Zn and Cd 1.6 to 3.2 eV too high.", "Energies are from the Fermi level, and states are counted down to −17 eV. A shell may have gaps between its marks, so its centre is a mean and needn't be a level. Weight in a distant band can pull a mark far out, and the centre too.", "Densities of states are of both spins, and are converged to about 5%, except beside narrow peaks and in dips. Those at the Fermi level are averaged over about 0.1 eV, so beside a steep edge they take in its tail.", "The rest of the states lies in shells that aren't named, such as most elements' outer s, or in no orbital, as between the atoms. Most metals' empty p shells aren't projected on, so their neighbours' counts and shares take in part of that weight.", "The d shells of Y and Sc are wide enough to take in part of the neighbours' states, so their weight in the filled states and at the Fermi level can be too high."], "values": {"filled_shells": {"Y 4d": {"electrons_per_atom": 2.5, "centre_eV": -1.86, "lower_mark_eV": -5.6, "upper_mark_eV": -0.2}, "Sc 3d": {"electrons_per_atom": 2.3, "centre_eV": -1.67, "lower_mark_eV": -5.5, "upper_mark_eV": -0.3}, "Zn 3d": {"electrons_per_atom": 9.9, "centre_eV": -7.29, "lower_mark_eV": -7.7, "upper_mark_eV": -6.8}}, "states_at_the_fermi_level_per_eV_per_atom": 0.48, "mean_states_per_eV_per_atom_in_ranges_from_the_fermi_level": {"−1.5 to 0 eV": 0.59, "−0.3 to 0 eV": 0.49, "0 to 0.3 eV": 0.6, "0 to 1.5 eV": 0.51}, "shares_at_the_fermi_level_percent": {"Y 4d": 40, "Sc 3d": 28, "Zn 3d": 2, "the rest": 31}, "states_at_the_fermi_level_per_eV_per_atom_of_its_element": {"Y 4d": 1.16, "Sc 3d": 0.8, "Zn 3d": 0.012}}, "structure": {"cell": {"a": 4.341, "c": 6.82}, "sites": [["Y", "1a", 0, 0, 0], ["Sc", "1b", 0, 0, 0.5], ["Zn", "4h", "1/3", "2/3", 0.2848]], "relaxed_in": "r²SCAN", "starting_structure": "a guess, made by putting other elements into another crystal's structure, and relaxing or resizing it with learned potentials"}, "ground_state": {"method": "r²SCAN", "program": "our DFT code", "energy_above_hull_meV_per_atom": 0, "magnetic_order": "none"}, "notes_on_the_results": {"notes": ["Within 1.5 eV of the Fermi level the density of states, per eV and atom and averaged over about 0.1 eV, is highest (0.84) at +0.35 eV. It stays above half of that from −1.43 to +0.78 eV. Within 1.5 eV of the Fermi level it is lowest (0.34) at the upper end of that range."]}, "run_times": {"this_property": ["Our DFT code, r²SCAN single point with density of states (6 atoms, 500 k-points, 3,240-point k-mesh for the density of states): 26 s on 4 vCPUs (AMD EPYC)."]}}